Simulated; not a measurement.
{"formula": "Bi3Se4Br", "space_group": "C2/m", "property": "phonon spectrum", "method": {"name": "harmonic phonons by finite displacements in r²SCAN+rVV10", "program": "The DFT code for the forces and phonopy 4.13 for the interpolation, with our own scripts for the force constants and sums", "known_error": "In our tests of r²SCAN on insulators without moments, the highest optical frequency at Γ, without any longitudinal shift, was typically 1.3% from the measured one (91 crystals) and the entropy at 298 K 1.2% (62), with nine in ten within about 6 and 4%, but one soft polar mode was 30% too low."}, "notes": ["The force constants are from frozen waves at 6 distinct wavevectors, on a superlattice that is at least 8 Å across.", "The LO–TO splitting is from Born charges and ε∞ found by perturbation theory with r²SCAN.", "The optical frequencies at Γ are without the shift of the longitudinal modes.", "On a superlattice under 10 Å across the displacements may be off by 5% or more, since it has few of the long waves on which they rest.", "The sums over the modes are given whether or not the crystal survives to each temperature, and leave out anharmonicity and thermal expansion.", "An instability between the calculated wavevectors could be missed, as could a weak one to a uniform strain.", "The Debye temperature is that of a Debye spectrum with the same mean frequency, and can lie far from the usual one, which rests on the sound waves.", "The dispersion's lines are in the reciprocal axes of the conventional cell, and run from Γ up to the wave that doubles the primitive cell. A point with * is interpolated, which is least sure for the lowest branches, and can make a real mode imaginary. At ζ = 0 the longitudinal modes have their shift for that direction. On a superlattice under 10 Å across, a low mode with * can be off by half or more, as one was in our test of HfVGe.", "Wavevectors q are in the reciprocal axes of the conventional cell.", "The vibrations are calculated without spin–orbit coupling, which can shift them with such heavy atoms.", "The remaining notes are on the crystal's structure and ground state.", "Without spin–orbit coupling, the gap in r²SCAN+rVV10 of a compound of Pb, Bi or Po can be far wider than the real one, as it is in PbTe and Bi₂Te₃.", "With spin–orbit coupling a gap in r²SCAN+rVV10 is usually too narrow, so it needn't be nearer the real one than the gap without."], "values": {"has_imaginary_modes": false, "highest_frequency_cm-1": 199, "optical_frequencies_at_gamma_cm-1": [32, 32, 33, 37, 39, 40, 41, 43, 43, 46, 54, 58, 59, 64, 68, 68, 74, 82, 83, 85, 88, 98, 103, 111, 112, 119, 128, 138, 140, 141, 141, 145, 154, 155, 159, 165, 172, 175, 177, 179, 182, 183, 184, 195, 197], "highest_longitudinal_frequency_at_gamma_cm-1": 198, "frequencies_at_zone_boundary_cm-1": {"q = (0, 0, 1/2)": [13, 18, 23, 24, 33, 34, 39, 39, 42, 43, 43, 46, 46, 54, 55, 59, 64, 69, 71, 74, 80, 86, 86, 90, 101, 108, 111, 114, 121, 133, 138, 139, 141, 141, 145, 154, 155, 159, 167, 175, 178, 178, 180, 182, 185, 188, 194, 198], "q = (1, 0, 0)": [17, 21, 28, 30, 32, 34, 36, 37, 39, 43, 44, 47, 47, 57, 58, 58, 62, 64, 69, 73, 79, 85, 85, 98, 98, 109, 110, 111, 118, 135, 137, 139, 140, 143, 145, 155, 156, 158, 165, 172, 177, 179, 180, 181, 184, 188, 195, 198], "q = (1, 0, 1/2)": [19, 22, 24, 27, 28, 37, 39, 40, 42, 42, 45, 46, 50, 56, 57, 57, 58, 64, 69, 71, 80, 84, 85, 97, 100, 102, 111, 112, 119, 136, 137, 140, 142, 143, 145, 156, 156, 158, 168, 174, 177, 177, 181, 183, 185, 187, 192, 199], "q = (1/2, 1/2, 1/2)": [37, 38, 43, 45, 48, 48, 49, 49, 51, 52, 59, 62, 65, 67, 71, 72, 76, 76, 76, 83, 84, 88, 88, 92, 93, 107, 108, 109, 122, 123, 144, 146, 147, 150, 152, 153, 155, 157, 158, 162, 164, 166, 175, 177, 180, 180, 184, 184], "q = (1/2, 1/2, 0)": [38, 38, 42, 44, 48, 48, 49, 49, 51, 52, 58, 61, 63, 67, 70, 72, 74, 75, 77, 83, 84, 86, 90, 94, 94, 108, 108, 110, 122, 122, 144, 146, 147, 150, 152, 154, 154, 157, 158, 161, 164, 166, 176, 178, 179, 180, 184, 185]}, "dispersion_cm-1": {"(ζ, 0, 0)": {"ζ = 0": [0, 0, 0, 32, 33, 33, 37, 39, 40, 41, 43, 43, 47, 54, 59, 59, 68, 68, 70, 74, 83, 84, 85, 98, 103, 104, 111, 112, 119, 134, 138, 139, 141, 141, 145, 154, 155, 160, 166, 172, 175, 179, 179, 182, 184, 189, 197, 197], "ζ = 1/2*": [13, 13, 20, 31, 32, 32, 36, 39, 39, 43, 44, 45, 47, 55, 58, 59, 64, 67, 72, 73, 80, 85, 85, 98, 99, 107, 111, 111, 119, 135, 136, 139, 140, 142, 145, 155, 155, 159, 165, 172, 176, 179, 180, 181, 183, 189, 195, 198], "ζ = 1": [17, 21, 28, 30, 32, 34, 36, 37, 39, 43, 44, 47, 47, 57, 58, 58, 62, 64, 69, 73, 79, 85, 85, 98, 98, 109, 110, 111, 118, 135, 137, 139, 140, 143, 145, 155, 156, 158, 165, 172, 177, 179, 180, 181, 184, 188, 195, 198]}, "(0, ζ, 0)": {"ζ = 0": [0, 0, 0, 32, 33, 33, 37, 39, 40, 41, 43, 43, 48, 58, 59, 64, 64, 68, 68, 74, 82, 83, 88, 98, 103, 111, 112, 119, 120, 128, 139, 139, 141, 145, 154, 155, 159, 165, 172, 175, 176, 177, 179, 182, 183, 184, 195, 197], "ζ = 1/2*": [38, 38, 43, 44, 47, 49, 49, 49, 50, 52, 57, 62, 64, 66, 71, 72, 73, 75, 77, 83, 84, 87, 89, 94, 94, 107, 108, 110, 122, 122, 145, 145, 147, 150, 152, 154, 154, 157, 159, 161, 163, 167, 176, 178, 179, 180, 184, 185], "ζ = 1": [17, 21, 28, 30, 32, 34, 36, 37, 39, 43, 44, 47, 47, 57, 58, 58, 62, 64, 69, 73, 79, 85, 85, 98, 98, 109, 110, 111, 118, 135, 137, 139, 140, 143, 145, 155, 156, 158, 165, 172, 177, 179, 180, 181, 184, 188, 195, 198]}, "(0, 0, ζ)": {"ζ = 0": [0, 0, 0, 32, 33, 33, 37, 39, 40, 41, 43, 45, 47, 54, 59, 62, 68, 68, 73, 74, 83, 83, 85, 95, 103, 109, 111, 112, 119, 134, 138, 139, 141, 141, 145, 154, 155, 160, 168, 172, 176, 179, 182, 183, 184, 185, 197, 197], "ζ = 1/4*": [8, 11, 20, 27, 30, 34, 36, 39, 40, 42, 43, 47, 47, 54, 59, 59, 66, 69, 72, 77, 79, 85, 85, 93, 102, 108, 111, 113, 120, 134, 138, 139, 141, 141, 145, 154, 155, 159, 167, 174, 176, 179, 181, 182, 184, 186, 195, 198], "ζ = 1/2": [13, 18, 23, 24, 33, 34, 39, 39, 42, 43, 43, 46, 46, 54, 55, 59, 64, 69, 71, 74, 80, 86, 86, 90, 101, 108, 111, 114, 121, 133, 138, 139, 141, 141, 145, 154, 155, 159, 167, 175, 178, 178, 180, 182, 185, 188, 194, 198]}}, "density_of_states": {"bin_width_cm-1": 10, "percent_of_modes": [0, 1, 3, 7, 8, 7, 9, 8, 6, 4, 4, 3, 3, 2, 8, 9, 5, 7, 7, 1]}, "mean_frequency_cm-1": 105, "mean_frequency_by_element_cm-1": {"Bi": 75, "Se": 134, "Br": 79}, "debye_temperature_of_the_mean_frequency_K": 202, "widest_gap_cm-1": 0, "zero_point_energy_meV_per_atom": 19.6, "vibrational_free_energy_meV_per_atom": {"50 K": 18, "100 K": 10, "200 K": -21, "298 K": -63, "600 K": -237, "1000 K": -527}, "vibrational_entropy_J_per_K_mol_atoms": {"50 K": 9.4, "100 K": 21.1, "200 K": 36.4, "298 K": 46.0, "600 K": 63.2, "1000 K": 75.9}, "isochoric_heat_capacity_J_per_K_mol_atoms": {"50 K": 13.1, "100 K": 20.2, "200 K": 23.5, "298 K": 24.3, "600 K": 24.8, "1000 K": 24.9}, "isochoric_specific_heat_at_298_K_J_per_g_K": 0.19, "mean_on_site_force_constant_N_per_m": {"Bi": 97, "Se": 93, "Br": 31}, "rms_displacement_along_one_axis_at_298_K_Å": {"Bi": 0.131, "Se": 0.119, "Br": 0.144}, "rms_displacement_along_one_axis_at_0_K_Å": {"Bi": 0.039, "Se": 0.045, "Br": 0.054}, "rms_displacement_by_axis_at_298_K_Å": {"Bi": {"a": 0.135, "b": 0.117, "c": 0.134}, "Se": {"a": 0.12, "b": 0.104, "c": 0.125}, "Br": {"a": 0.152, "b": 0.147, "c": 0.137}}}, "structure": {"cell": {"a": 20.664, "b": 4.077, "c": 12.048, "beta": 114.8}, "sites": [["Bi", "4i", 0.09, 0, 0.4664], ["Bi", "4i", 0.1489, 0, 0.9116], ["Bi", "4i", 0.3271, 0, 0.7624], ["Se", "4i", 0.0755, 0, 0.2284], ["Se", "4i", 0.2538, 0, 0.1424], ["Se", "4i", 0.3111, 0, 0.4765], ["Se", "4i", 0.4168, 0, 0.0095], ["Br", "4i", 0.4558, 0, 0.3337]], "relaxed_in": "r²SCAN+rVV10", "starting_structure": "a calculated one from the Materials Project"}, "ground_state": {"method": "r²SCAN+rVV10", "program": "dft", "energy_above_hull_meV_per_atom": 4, "magnetic_order": "none"}, "notes_on_the_results": {"notes": ["The zone's boundary is listed only where a wave doubles the cell. The softest mode there has 68% of its kinetic energy on Bi and 30% on Se, and moves the atoms mostly along b.", "The spectrum has no gap wider than 6 cm⁻¹."]}, "run_times": {"this_property": ["r²SCAN+rVV10 single point, 129 runs: from 10 s (16 atoms, 80 k-points) to 2.5 min (32 atoms, 40 k-points) on 16 vCPUs, summing to 2.3 h.", "r²SCAN DFPT permittivity and Born charges with their ground state (16 atoms, 60 k-points, further k-points of its own for the field's response): 4.2 min on 4 vCPUs (Intel Xeon 6975P-C).", "phonopy, phonon spectrum and thermal properties from given force constants (16 atoms): 14 s on 4 vCPUs (Intel Xeon).", "phonopy, phonon density of states from given force constants (16 atoms): 5 s on 4 vCPUs (Intel Xeon).", "phonopy, phonon dispersion from given force constants (16 atoms): 1 s on 4 vCPUs (Intel Xeon).", "Together these used 37 vCPU-hours."]}}